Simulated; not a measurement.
{"formula": "V5Sb(PO4)6", "space_group": "P1", "property": "effective masses", "method": {"name": "r²SCAN+U without spin–orbit coupling or phonons, as the bare bands' conductivity masses, averaged over each edge's carriers at 300 K", "program": "The DFT code and BoltzTraP2 26.3.1"}, "notes": ["A carrier's mass is the harmonic mean over directions.", "The distance to the next band is the least at one k-point, among the states within 0.1 eV of the edge.", "A density-of-states mass is that of one band with both spins which would hold as many carriers.", "The moments are held in their order, which a real crystal may have lost at 300 K. Another order, even of nearly the same energy, can halve or double a heavy mass.", "Values are capped at 50 mₑ. A heavier mass is only rough, and the interpolation's noise can make it far too light.", "These masses can depend strongly on the U, and with the same U two codes differed by a quarter in one of our tests. Real carriers in such a crystal may hop as small polarons, which are left out.", "Coordinates of k are in the reciprocal axes of the conventional cell.", "The remaining notes are on the crystal's structure and ground state.", "In our tests on oxides, the gap in r²SCAN with a U missed measured ones by 0.5 eV on average, and was about as often too wide as too narrow.", "r²SCAN+U can choose the wrong magnetic order, or give one to a crystal that really has none.", "With a U, an order of the d orbitals can distort a crystal far more than it really does."], "caution": "Some of these results are doubtful; see the notes after them.", "values": {"electron_mass_mₑ": 29, "electron_masses_by_direction_mₑ": {"at 11° from [110]": 16, "at 21° from the normal to the bc plane": 37, "at 25° from [01−1]": "over 50"}, "electron_density_of_states_mass_mₑ": 8.6, "effective_density_of_conduction_states_at_300_K_per_cm3": 6.3e+20, "conduction_bottom_at": "zone-boundary point k = (0, 0.5, 0.5)", "distance_to_the_next_conduction_band_of_its_spin_eV": 0.09, "distance_to_the_conduction_bottom_of_the_other_spin_eV": 0.97, "hole_mass_mₑ": 32, "hole_masses_by_direction_mₑ": {"at 12° from [011]": 16, "at 14° from [01−1]": 48, "at 12° from the normal to the bc plane": "over 50"}, "hole_density_of_states_mass_mₑ": 8.6, "effective_density_of_valence_states_at_300_K_per_cm3": 6.3e+20, "valence_top_at": "zone-boundary point k = (0, 0.5, 0)", "distance_to_the_next_valence_band_of_its_spin_eV": 0.3, "distance_to_the_valence_top_of_the_other_spin_eV": 0.31}, "structure": {"cell": {"a": 8.236, "b": 8.332, "c": 8.354, "alpha": 62.74, "beta": 63.36, "gamma": 63.35}, "sites": [["V", "1a", 0, 0, 0], ["V", "1a", 0.1472, 0.1418, 0.1427], ["V", "1a", 0.3536, 0.3555, 0.3591], ["V", "1a", 0.5052, 0.5048, 0.5008], ["V", "1a", 0.6532, 0.6502, 0.6493], ["Sb", "1a", 0.8454, 0.8423, 0.8432], ["P", "1a", 0.0745, 0.4448, 0.7541], ["P", "1a", 0.2556, 0.9506, 0.5482], ["P", "1a", 0.4434, 0.753, 0.0707], ["P", "1a", 0.5487, 0.2572, 0.9524], ["P", "1a", 0.7553, 0.0719, 0.4423], ["P", "1a", 0.9503, 0.5459, 0.254], ["O", "1a", 0.0689, 0.2448, 0.9032], ["O", "1a", 0.0818, 0.5739, 0.8296], ["O", "1a", 0.0956, 0.9386, 0.7464], ["O", "1a", 0.1064, 0.5014, 0.3303], ["O", "1a", 0.1946, 0.9825, 0.387], ["O", "1a", 0.2397, 0.9006, 0.0669], ["O", "1a", 0.2703, 0.4181, 0.5956], ["O", "1a", 0.3245, 0.1092, 0.509], ["O", "1a", 0.3912, 0.1909, 0.9798], ["O", "1a", 0.4122, 0.7539, 0.5732], ["O", "1a", 0.414, 0.5933, 0.2654], ["O", "1a", 0.5044, 0.3246, 0.1101], ["O", "1a", 0.5243, 0.6876, 0.9021], ["O", "1a", 0.5682, 0.8332, 0.082], ["O", "1a", 0.5756, 0.4124, 0.7538], ["O", "1a", 0.5951, 0.2654, 0.4163], ["O", "1a", 0.6876, 0.9018, 0.5183], ["O", "1a", 0.7509, 0.0976, 0.9414], ["O", "1a", 0.7508, 0.572, 0.4081], ["O", "1a", 0.8349, 0.0759, 0.5714], ["O", "1a", 0.9045, 0.0703, 0.2433], ["O", "1a", 0.9051, 0.5222, 0.6838], ["O", "1a", 0.9434, 0.7465, 0.0952], ["O", "1a", 0.981, 0.3901, 0.1898]], "relaxed_in": "r²SCAN+U (U = 1 eV on V)", "starting_structure": "a calculated one from the Materials Project"}, "ground_state": {"method": "r²SCAN+U", "program": "dft", "energy_above_hull_meV_per_atom": 92, "magnetic_order": "ferrimagnetic", "kind_of_order_is_decided_in_this_method": false}, "notes_on_the_results": {"notes": ["Electrons, whose edge lies at the zone-boundary point k = (0, 0.5, 0.5): 15.8 mₑ at 11° from [110], 37.2 at 21° from the normal to the bc plane and 80 at 25° from [01−1], with a harmonic mean of 29.3. Their density-of-states mass, that of one band with both spins which would hold as many carriers as all their valleys do, is 8.61 mₑ. At the edge's own wavevector, the next band of its spin lies 0.18 eV higher. Among the states within 0.1 eV of the edge, that vertical distance falls to about 0.09 eV. The other spin's edge lies about 0.97 eV higher.", "Holes, whose edge lies at the zone-boundary point k = (0, 0.5, 0): 16.4 mₑ at 12° from [011], 48.5 at 14° from [01−1] and 74 at 12° from the normal to the bc plane, with a harmonic mean of 31.5. Their density-of-states mass, that of one band with both spins which would hold as many carriers as all their valleys do, is 8.60 mₑ. At the edge's own wavevector, the next band of its spin lies 0.37 eV lower. Among the states within 0.1 eV of the edge, that vertical distance falls to about 0.30 eV. The other spin's edge lies about 0.31 eV lower.", "HSE06 puts the conduction bottom at zone-boundary point k = (0, 0.5, 0), so the electrons' masses may differ from these.", "The gap of these bands, 0.30 eV, is well under HSE06's, 1.48, but HSE06 can overstate the gaps of such compounds, so either may be the nearer.", "The real crystal may be a metal, without these band edges.", "The remaining notes are on the crystal's structure and ground state.", "The crystal's relaxation began in space group R3 with 36 atoms in the primitive cell, and didn't keep that symmetry.", "The magnetic order is undecided, since the lowest states are too close to rank with confidence."], "on_the_method": {"known_error": "We have no test on magnets or on bands as narrow as its electrons' and holes', whose masses depend strongly on the functional and the U, and whose real carriers often hop as small polarons."}}, "run_times": {"this_property": ["r²SCAN+U single point with band energies, 4 runs (36 atoms, 120 k-points, spin-polarised): from 4.0 min (bands at 63 k-points) to 8.2 min (bands at 320 k-points) on 16 vCPUs (Intel Xeon), summing to 22 min.", "BoltzTraP2, band interpolation and Boltzmann transport (36 atoms, 7 bands, 160 irreducible k-points): 3 s on 4 vCPUs (AMD EPYC).", "Together these used 5.8 vCPU-hours."]}}